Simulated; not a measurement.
{"formula": "CrFe3", "space_group": "Immm", "property": "optical response and colour of a metal", "method": {"name": "r²SCAN", "program": "dft", "known_error": "In our tests on 21 metals, its reflectance near 633 nm missed the measured one by 4 percentage points in the median, but by 19 to 28 in copper, TiN and AuAl₂, and in an earlier test by 38 in VN."}, "notes": ["The spectrum is that of independent particles, without local fields or spin–orbit coupling. The free electrons' damping isn't calculated, but taken as 0.1 eV. The transitions between bands are smeared by 0.1 eV, and their lifetimes, which would smooth peaks and dips, are left out.", "A reflectance is a flat surface's at normal incidence, and the colour is that of its mirror reflection in daylight. They and ε are means over polarisations. The film is free-standing and has that mean ε, and the sunlight is AM1.5G. The sphere is far smaller than the wavelength, and a value for a range is a mean over photon energy. The dip is the lowest clear local minimum from 390 to 750 nm, and its place is only rough.", "These are the figures of the magnetic order that is given, and can change much with that order. The plasma energy and colour can be far off if the moments are false.", "The lowest plasmon is taken as the first energy at which ε₁ rises through zero with an ε₂ under 2, or under 5 if that zero is sharp. The strongest peak of energy loss can lie far higher.", "The remaining notes are on the crystal's structure and ground state.", "r²SCAN puts the magnetic metals Cr, Fe and Co too low in energy beside many of their compounds, so one that has been made can seem unstable, most of all where that element is among its competing phases.", "r²SCAN can give a metal moments that are too large, or that the real one lacks, and can choose the wrong order."], "structure": {"cell": {"a": 2.917, "b": 4.012, "c": 8.078}, "sites": [["Cr", "2a", 0, 0, 0], ["Fe", "2c", 0.5, 0.5, 0], ["Fe", "4j", 0.5, 0, 0.2526]], "relaxed_in": "r²SCAN", "starting_structure": "a calculated one from the Alexandria database"}, "values": {"unscreened_plasma_energy_of_free_electrons_eV": 4.24, "least_unscreened_plasma_energy_over_polarisations_eV": 3.72, "polarisation_of_plasmon_and_onset": "along a", "lowest_plasmon_eV": 7.16, "interband_onset_eV": null, "reflectance_percent": {"450 nm": 56, "550 nm": 55, "633 nm": 56, "650 nm": 57}, "permittivity_at_633_nm": {"ε1": 3.4, "ε2": 27}, "dip_in_reflectance": {"wavelength_nm": 520, "reflectance_percent": 54}, "interband_ε2": {"0.5 eV": 50, "0.75 eV": 42, "1 eV": 40, "1.25 eV": 35, "1.5 eV": 31, "2 eV": 26, "3 eV": 26, "5 eV": 7.2}, "colour_CIELAB": {"L*": 79, "a*": 2, "b*": -1, "C*": 2}, "sunlight_absorbed_by_an_opaque_piece_percent": 41, "daylight_through_a_10_nm_film_percent": 17, "width_of_hyperbolic_range_eV": 0.0, "absorption_of_a_small_sphere_in_water_um2_per_um3": {"400 to 700 nm": 9.6, "700 to 1350 nm": 4.0}, "mean_interband_ε2_from_800_to_2500_nm": 40}, "ground_state": {"method": "r²SCAN", "program": "dft", "energy_above_hull_meV_per_atom": 122, "magnetic_order": "ferrimagnetic"}, "notes_on_the_results": {"notes": ["The free electrons' plasma energy is 4.24 eV (4.7 along a, 4.3 along b and 3.7 along c). The plasmon is given for light polarised along a, where the crystal conducts best. That polarisation's ε₁ first rises through zero at 0.97 eV, but with an ε₂ of 38 that is too damped to count as a plasmon. The lowest zero that is sharp, or has little loss, is the plasmon at 7.16 eV. By axis, the lowest plasmons are: 7.16 eV (a zero at 0.97 eV is too damped) along a, none under 8 eV (a zero at 0.78 eV is too damped) along b and 7.29 eV (a zero at 0.52 eV is too damped) along c.", "Up to 8 eV, the mean ε₂ of the transitions between bands has a local peak of 5.8 at 7.5 eV. For light polarised along a, the ε₂ of the transitions between bands is already over 1 at 0.3 eV, the lowest energy that is looked at, so no onset is given. A clear window, in which it stays under 1 just above the plasmon, is looked for only where the plasmon lies under 5 eV.", "At 633 nm, depending on the polarisation, it reflects 54% along a, 59% along b and 56% along c, a contrast of 6 points by the unrounded values.", "The absorption of a small sphere of it in water has no strong, clear peak between 0.5 and 5 eV, but rises to 62 μm² per μm³ by 5 eV. The sphere's plasmon needs ε₁ near −3.5 and a small ε₂.", "From 2.12 eV to 3.10 eV, ε₁ is negative for one polarisation and positive for another, and that is the widest of several such stretches. But to count as hyperbolic it has to be larger in size than ε₂ in both, and no such range is 0.05 eV wide. Within that stretch it comes nearest at 2.76 eV, where ε is 4.5 + 26i along a, −1.4 + 22i along b and 5.6 + 27i along c."]}, "run_times": {"this_property": ["r²SCAN single point with independent-particle optics (4 atoms, 4,320 k-points, 2,160-point k-mesh for the optics, 72 bands, k·p interpolation between the k-points, spin-polarised): 75 s on 16 vCPUs (Intel Xeon)."]}}